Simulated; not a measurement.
{"formula": "Au3Sn4As", "space_group": "Cmmm", "property": "Bader charges", "method": {"name": "r²SCAN, with Bader's analysis of the density", "program": "our DFT code", "known_error": "In our tests on over 100 crystals, our DFT code's and VASP's mean charges of an element differed by 0.01 e in the median, and by about 0.3 e at most, in perchlorates, where our DFT code's match a calculation with all the electrons."}, "notes": ["A Bader charge is not an oxidation state: in a salt it's usually smaller, and in an alloy it also counts how the atoms share the space.", "Our own script averages the atoms' charges, and gives any maximum of the density on a bond between two like atoms of a non-metal or metalloid to those atoms.", "Electrons between the atoms, as in an electride, count as an atom's unless the density has a maximum there.", "The values leave out spin–orbit coupling."], "values": {"mean_charges_e": {"Au": -0.77, "Sn": 0.76, "As": -0.71}, "mean_basin_volumes_Å3": {"Au": 25.8, "Sn": 20.8, "As": 24.6}}, "structure": {"cell": {"a": 8.279, "b": 11.415, "c": 3.918}, "sites": [["Au", "2a", 0, 0, 0], ["Au", "4f", 0.25, 0.25, 0.5], ["Sn", "4h", 0.2505, 0, 0.5], ["Sn", "4i", 0, 0.2503, 0], ["As", "2b", 0.5, 0, 0]], "relaxed_in": "r²SCAN", "starting_structure": "a calculated one from the Alexandria database"}, "ground_state": {"method": "r²SCAN", "program": "our DFT code", "energy_above_hull_meV_per_atom": 35, "magnetic_order": "none"}, "run_times": {"this_property": ["Our DFT code, r²SCAN single point with Bader charges (8 atoms, 528 k-points): 27 s on 4 vCPUs (AMD EPYC)."]}}